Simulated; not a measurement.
{"formula": "Sr2Rh3Sn4", "space_group": "Fmmm", "property": "plasma frequency and Fermi velocity", "method": {"name": "r²SCAN", "program": "The DFT code and BoltzTraP2 26.3.1", "known_error": "In our tests on 28 metals, its plasma frequencies missed the measured ones by 13% in the median and were mostly too high, most of all in the magnets Fe and FeSn, at 1.7 and 2.6 times the measured."}, "notes": ["BoltzTraP2 interpolated the bands from 1323 irreducible k-points. The sums over the Fermi surface are at 300 K, without spin–orbit coupling. The plasma frequency is Drude's, unscreened. All electrons are taken to have one mean free path λ, which isn't calculated. Correlations that make electrons heavier are left out."], "values": {"plasma_frequency_eV": 3.48, "rms_fermi_velocity_1e5_m_per_s": 4.85, "resistivity_times_mean_free_path_1e-16_ohm_m2": 21.2, "lowest_plasma_frequency_eV": 2.84, "highest_plasma_frequency_eV": 4.26, "resistivity_times_mean_free_path_along_best_axis_1e-16_ohm_m2": 15.0, "resistivity_times_mean_free_path_along_worst_axis_1e-16_ohm_m2": 30.2}, "structure": {"cell": {"a": 5.947, "b": 10.375, "c": 13.569}, "sites": [["Sr", "8i", 0, 0, 0.3757], ["Rh", "4a", 0, 0, 0], ["Rh", "8e", 0.25, 0.25, 0], ["Sn", "16m", 0, 0.1708, 0.1497]], "relaxed_in": "r²SCAN", "starting_structure": "a calculated one from the Alexandria database"}, "ground_state": {"method": "r²SCAN", "program": "dft", "energy_above_hull_meV_per_atom": 116, "magnetic_order": "none"}, "notes_on_the_results": {"notes": ["The plasma frequency is 4.26 eV along c, 3.18 along b and 2.84 along a, with a root mean square of 3.48. On their own k-mesh, these sums have 0.46 states per eV and atom at the Fermi level.", "The resistivity times λ is 15.0 × 10⁻¹⁶ Ω m² along c, 24.1 along b and 30.2 along a, with a harmonic mean of 21.2."]}, "run_times": {"this_property": ["r²SCAN single point with band energies, 7 runs (9 atoms, 240 k-points): from 10 s to 24 s (both of those: bands at 320 k-points) on 16 vCPUs, summing to 2.0 min.", "BoltzTraP2, band interpolation and Boltzmann transport, 4 runs (9 atoms, 7 bands): from 4 s (95 irreducible k-points) to 11 s (1,323 irreducible k-points) on 4 vCPUs (Intel Xeon), summing to 26 s.", "Together these used 34 vCPU-minutes."]}}